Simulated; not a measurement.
{"formula": "Ca3Ir2Ge3", "space_group": "Cmcm", "property": "band gap", "method": {"name": "HSE06, without phonons or spin–orbit coupling", "program": "dft", "known_error": "In our tests HSE06 closed several narrow gaps, of up to 0.3 eV, and an optical one of 0.75 eV. A zero can also be false where the real crystal has a lower symmetry."}, "values": {"band_gap_eV": 0.0, "band_gap_with_spin_orbit_eV": null}, "structure": {"cell": {"a": 4.314, "b": 10.747, "c": 14.493}, "sites": [["Ca", "4c", 0, 0.1351, 0.25], ["Ca", "8f", 0, 0.4251, 0.1101], ["Ir", "8f", 0, 0.2888, 0.6013], ["Ge", "4c", 0, 0.8322, 0.25], ["Ge", "8f", 0, 0.1406, 0.0385]], "relaxed_in": "r²SCAN", "starting_structure": "a calculated one from the Alexandria database"}, "ground_state": {"method": "r²SCAN", "program": "dft", "energy_above_hull_meV_per_atom": 25, "band_gap_eV": 0.0, "band_gap_with_spin_orbit_eV": 0.0, "magnetic_order": "none"}, "notes_on_the_results": {"notes": ["HSE06 with spin–orbit coupling wasn't run, since so plain a metal would have no gap with it either."]}, "run_times": {"this_property": ["HSE06 single point with band energies (16 atoms, 54 k-points, bands at 12 k-points): 50 s on 16 vCPUs (AMD EPYC)."]}}